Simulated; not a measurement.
{"formula": "TmCoC2", "space_group": "Amm2", "property": "electric field gradients and quadrupole couplings", "method": {"name": "r²SCAN", "program": "our DFT code", "known_error": "In our tests on 74 crystals, 83 quadrupole couplings of various elements lay typically 10% from the measured ones, and within 25% four times in five, though small ones can be far off."}, "notes": ["The gradients are for atoms at rest. Vzz is the tensor's principal value of largest size. A coupling is the size of eQVzz/h, for the isotope's tabulated quadrupole moment Q (Stone, IAEA, INDC(NDS)-0833, 2021).", "In our tests on five metals of lanthanides with 4f in the core, each relaxed in both codes, our DFT code's and VASP's gradients at atoms other than the lanthanide and Pt differed by up to a quarter, and small ones and their asymmetries by more.", "Any hyperfine field from the 4f moments of Tm is left out.", "The remaining notes are on the crystal's structure and ground state.", "Tm is calculated as trivalent, with its 4f electrons held in the core, so their moment and levels are left out. Its PAW file is pslibrary's, regenerated with an added f projector that was set by agreement with VASP."], "caution": "Some of these results are doubtful; see the notes after them.", "structure": {"cell": {"a": 3.467, "b": 4.45, "c": 5.921}, "sites": [["Tm", "2a", 0, 0, 0], ["Co", "2b", 0.5, 0, 0.384], ["C", "4e", 0.5, 0.1546, 0.693]], "relaxed_in": "r²SCAN", "starting_structure": "a calculated one from the Materials Project"}, "values": {"sites": {"Tm": {"Vzz_1e21_V_per_m2": null}, "Co": {"Vzz_1e21_V_per_m2": 8.3, "asymmetry": 0.21, "Vzz_axis": "along a", "isotope": "59Co", "quadrupole_coupling_size_MHz": 84.3, "highest_NQR_line_MHz": 18.0}, "C": {"Vzz_1e21_V_per_m2": -2.63, "asymmetry": 0.93}}}, "ground_state": {"method": "r²SCAN", "program": "our DFT code", "energy_above_hull_meV_per_atom": 0, "magnetic_order_without_4f_moments": "none"}, "notes_on_the_results": {"notes": ["In 10²¹ V/m², Vzz comes out as +3.72 (asymmetry 0.52) at Tm. That isn't given as a value, since the 4f electrons are frozen as a round shell, which leaves out their own gradient.", "By Löwdin's projections, Co's d orbitals hold 7.83 electrons, and dxy + dx²−y² − (dxz + dyz)/2 − dz² is −0.28, with z along the axis of Vzz. These counts move charge from anions to cations, so they compare only between sites with like neighbours, and to about 0.03 electron. A positive imbalance makes Vzz more positive, but uneven p orbitals, which aren't counted, often outweigh it.", "At C, a coarser mesh of k-points may change the gradient by up to a quarter, or by 0.04 × 10²¹ V/m² where it is small.", "Where the asymmetry is near 1, Vzz's sign and axis say little."]}, "run_times": {"this_property": ["Our DFT code, r²SCAN single point with electric field gradients, 2 runs (4 atoms): 14 s (8,424 k-points) and 29 s (21,632 k-points) on 16 vCPUs (AMD EPYC).", "Our DFT code, r²SCAN single point (4 atoms, 4,500 k-points): 38 s on 4 vCPUs (AMD EPYC).", "Together these used 14 vCPU-minutes."]}}